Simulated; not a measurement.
{"series": "The resistivity of foreign atoms between the sites of Al3Ir", "what_changes": "the foreign element", "about": "These values are gathered from the members' own records, and the series may have further members that aren't given here. A pair of members is compared in the methods that have both. The methods disagree on it if two put it in opposite orders, each by more than any stated margin, and it's otherwise too close to tell if one is within that margin. Signs are counted likewise. A percentage is null where the mean size is within the margin. Agreement between methods doesn't show that they're right.", "quantities": [{"quantity": "the added resistivity in the dilute limit, in µΩ·cm per at.%, as a mean over directions", "methods_and_checks": ["The cold residual resistivity of a lone relaxed defect, by plane-wave PAW DFT, with no spin–orbit coupling. This method passed its lab check on elemental metals. The main method differed from the measured residual resistivities of 67 solutes and vacancies, in 12 elemental metals, by 30% on average, where our limit for passing is 35%. The 6 vacancies were off by a factor of 1.6 on average (5 too high), and the 12 solutes in cobalt by a factor of 1.6 on average (11 too low). The worst was a magnetic solute, too low by a factor of 4.9 in r²SCAN, but within a quarter in three other functionals. The main method differed from 6 less certain values, among them Ru's only two, by a factor of 2.3 on average. We found no measurement for Rh, Ir or a compound."], "members": [{"member": "C", "note": "In our separate runs, at a narrower smearing, this cold crystal has imaginary harmonic phonons in PBEsol and RPBE, though not in r²SCAN. Even the large cell's outer half moves by 0.03 Å (rms), where under 0.01 is usual, so the defect's resistivity and energy may depend on the cell. Spin–orbit coupling, which these values lack, raises the small cell's by 17%. "}, {"member": "N", "note": "In our separate runs, at a narrower smearing, this cold crystal has imaginary harmonic phonons in PBEsol and RPBE, though not in r²SCAN. The small cell's value is 86% higher, so the large one's may not have converged. Its r²SCAN energy of formation is about 0.3 eV lower than in the small cell, and so may not have converged.", "PBEsol": 34.0, "RPBE": 33.7, "LAK": 34.9}, {"member": "O", "note": "In our separate runs, at a narrower smearing, this cold crystal has imaginary harmonic phonons in PBEsol and RPBE, though not in r²SCAN.", "r²SCAN": 18.3, "PBEsol": 17.6, "RPBE": 17.1, "LAK": 18.0}]}]}